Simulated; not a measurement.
{"formula": "Rb7Au4H", "space_group": "C2/m", "property": "orbital make-up of the electronic states", "method": {"name": "r²SCAN, with Löwdin's projections of the states", "program": "our DFT code", "known_error": "In our tests on 61 crystals, our DFT code and VASP agreed within 0.05 eV on a centre and 1 point on a share nine times in ten, but another choice of orbitals often changes a share by 10 to 60% of itself, and typically moves a centre by 0.1 eV, or by 0.3 for an early metal's d and 0.7 for a metal's p."}, "notes": ["Our DFT code projects the states on free atoms' orbitals, made orthogonal by Löwdin's method, and our own script averages over energy, so counts and shares are approximate.", "A shell's centre is the mean energy of the middle 80% of its filled states, over all its element's atoms, and its marks are the means around their 10% and 90% points. Its count includes its share of the bonds, so a formally empty shell has one too.", "Energies are from the Fermi level, and states are counted down to −12 eV, or −17 for Rb 4p. A shell may have gaps between its marks, so its centre is a mean and needn't be a level. Weight in a distant band can pull a mark far out, and the centre too.", "Densities of states are of both spins, and are converged to about 5%, except beside narrow peaks and in dips. Those at the Fermi level are averaged over about 0.1 eV, so beside a steep edge they take in its tail.", "The empty d shell of Rb isn't projected on, though those of Ca, Sr and Ba are. So the other atoms' figures take in part of that weight, and can read up to about a fifth higher than they would beside one of those three.", "These states are calculated without spin–orbit coupling, which would split Au 5d and Rb 4p."], "caution": "Some of these results are doubtful; see the notes after them.", "structure": {"cell": {"a": 21.745, "b": 5.246, "c": 8.691, "beta": 107.31}, "sites": [["Rb", "2a", 0, 0, 0], ["Rb", "4i", 0.2164, 0, 0.6634], ["Rb", "4i", 0.3755, 0, 0.0668], ["Rb", "4i", 0.435, 0, 0.6356], ["Au", "4i", 0.0524, 0, 0.6421], ["Au", "4i", 0.1679, 0, 0.2447], ["H", "2b", 0, 0.5, 0]], "relaxed_in": "r²SCAN", "starting_structure": "a calculated one from the Alexandria database"}, "values": {"filled_shells": {"Rb 4p": {"electrons_per_atom": 6.0, "centre_eV": -13.15, "lower_mark_eV": -13.4, "upper_mark_eV": -12.8}, "Au 5d": {"electrons_per_atom": 9.9, "centre_eV": -4.09, "lower_mark_eV": -4.4, "upper_mark_eV": -3.6}, "H 1s": {"electrons_per_atom": 1.6, "centre_eV": -2.86, "lower_mark_eV": -3.2, "upper_mark_eV": -2.5}}, "states_at_the_fermi_level_per_eV_per_atom": 0.51, "mean_states_per_eV_per_atom_in_ranges_from_the_fermi_level": {"−1.5 to 0 eV": 0.11, "−0.3 to 0 eV": 0.45, "0 to 0.3 eV": 0.58, "0 to 1.5 eV": 0.56}, "shares_at_the_fermi_level_percent": {"H 1s": 1, "Au 5d": 1, "the rest": 98}, "states_at_the_fermi_level_per_eV_per_atom_of_its_element": {"Au 5d": 0.012, "H 1s": 0.053}}, "ground_state": {"method": "r²SCAN", "program": "our DFT code", "energy_above_hull_meV_per_atom": 34, "magnetic_order": "none"}, "notes_on_the_results": {"notes": ["Within 1.5 eV of the Fermi level the density of states, per eV and atom and averaged over about 0.1 eV, is highest (0.70) at +1.25 eV. Unaveraged, it is under 0.002, as in a gap or a very light band, from about −1.93 to −0.58 eV.", "The rest of the states lies in shells that aren't named, such as most elements' outer s, or in no orbital, as between the atoms. At the Fermi level it is so large that the named shells are a poor description. Most metals' empty p shells aren't projected on, so their neighbours' counts and shares take in part of that weight."]}, "run_times": {"this_property": ["Our DFT code, r²SCAN single point with density of states (12 atoms, 245 k-points, 1,352-point k-mesh for the density of states): 79 s on 16 vCPUs (AMD EPYC)."]}}